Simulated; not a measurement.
{"formula": "ZnNi2Se3", "space_group": "P-3m1", "property": "optical response and colour of a metal", "method": {"name": "r²SCAN", "program": "dft", "known_error": "In our tests on 21 metals, its reflectance near 633 nm missed the measured one by 4 percentage points in the median, but by 19 to 28 in copper, TiN and AuAl₂, and in an earlier test by 38 in VN."}, "notes": ["The spectrum is that of independent particles, without local fields or spin–orbit coupling. The free electrons' damping isn't calculated, but taken as 0.1 eV. The transitions between bands are smeared by 0.1 eV, and their lifetimes, which would smooth peaks and dips, are left out.", "A reflectance is a flat surface's at normal incidence, and the colour is that of its mirror reflection in daylight. They and ε are means over polarisations. The film is free-standing and has that mean ε, and the sunlight is AM1.5G. The sphere is far smaller than the wavelength, and a value for a range is a mean over photon energy.", "The lowest plasmon is taken as the first energy at which ε₁ rises through zero with an ε₂ under 2, or under 5 if that zero is sharp. The strongest peak of energy loss can lie far higher. Over 8 eV ε₁ often grazes zero, so the plasmon can be many eV wide, and another zero could have counted. Its energy hasn't been tested against measurement."], "values": {"unscreened_plasma_energy_of_free_electrons_eV": 2.66, "least_unscreened_plasma_energy_over_polarisations_eV": 2.37, "polarisation_of_plasmon_and_onset": "across c", "lowest_plasmon_eV": 19.76, "interband_onset_eV": null, "reflectance_percent": {"450 nm": 53, "550 nm": 54, "633 nm": 56, "650 nm": 55}, "permittivity_at_633_nm": {"ε1": 1.1, "ε2": 24}, "interband_ε2": {"0.5 eV": 57, "0.75 eV": 32, "1 eV": 22, "1.25 eV": 21, "1.5 eV": 27, "2 eV": 23, "3 eV": 9.4, "5 eV": 7.5}, "colour_CIELAB": {"L*": 79, "a*": 0, "b*": 2, "C*": 2}, "sunlight_absorbed_by_an_opaque_piece_percent": 45, "daylight_through_a_10_nm_film_percent": 23, "width_of_hyperbolic_range_eV": 0.0, "absorption_of_a_small_sphere_in_water_um2_per_um3": {"400 to 700 nm": 17, "700 to 1350 nm": 4.9}, "mean_interband_ε2_from_800_to_2500_nm": 30}, "structure": {"cell": {"a": 6.998, "c": 4.944}, "sites": [["Zn", "2d", "1/3", "2/3", 0.3425], ["Ni", "1a", 0, 0, 0], ["Ni", "3e", 0.5, 0, 0], ["Se", "6i", 0.1746, 0.8254, 0.7578]], "relaxed_in": "r²SCAN", "starting_structure": "a guess, made by putting other elements into a structure that a learned potential had relaxed, and scaling its cell"}, "ground_state": {"method": "r²SCAN", "program": "dft", "energy_above_hull_meV_per_atom": 194, "magnetic_order": "none"}, "notes_on_the_results": {"notes": ["The free electrons' plasma energy is 2.66 eV (2.8 across c and 2.4 along c). The plasmon is given for light polarised across c, where the crystal conducts best. That polarisation's ε₁ first rises through zero at 0.40 eV, but with an ε₂ of 83 that is too damped to count as a plasmon. The lowest zero that is sharp, or has little loss, is the plasmon at 19.76 eV.", "Up to 8 eV, the mean ε₂ of the transitions between bands has a local peak of 28 at 1.6 eV. For light polarised across c, the ε₂ of the transitions between bands is already over 1 at 0.3 eV, the lowest energy that is looked at, so no onset is given. A clear window, in which it stays under 1 just above the plasmon, is looked for only where the plasmon lies under 5 eV.", "At 633 nm, by axis, ε is −0.28 + 24i across c and 3.9 + 22i along c. Depending on the polarisation, it reflects 57% across c and 53% along c, a contrast of 4 points.", "The absorption of a small sphere of it in water has no strong, clear peak between 0.5 and 5 eV, but rises to 67 μm² per μm³ by 5 eV. The sphere's plasmon needs ε₁ near −3.5 and a small ε₂.", "From 2.28 eV to 4.03 eV, ε₁ is negative for one polarisation and positive for another, and that is the widest of several such stretches. But to count as hyperbolic it has to be larger in size than ε₂ in both, and no such range is 0.05 eV wide. Within that stretch it comes nearest at 3.16 eV, where ε is −3.7 + 7.7i across c and 4.2 + 10i along c."]}, "run_times": {"this_property": ["r²SCAN single point with independent-particle optics (12 atoms, 432 k-points, 180 bands, k·p interpolation between the k-points): 2.2 min on 4 vCPUs (AMD EPYC)."]}}